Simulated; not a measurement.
{"formula": "Ni31Si12", "space_group": "P321", "property": "relaxed structure and ground state", "method": {"name": "RPBE", "program": "dft", "in_general": "The crystal is relaxed with density functional theory in a plane-wave PAW code, using RPBE, a GGA functional, with spin. DFT starts from a learned potential's guess (PET-MAD or PET-OMat) where that lies near the starting structure, and from the starting structure too where the guess goes far. A few collinear magnetic orders are tried wherever a moment survives, and the relaxation keeps the starting symmetry unless such an order lowers it. All this is at 0 K, for perfectly ordered crystals, without zero-point energy, spin–orbit coupling, a Hubbard U or long-range dispersion forces."}, "values": {"volume_Å3_per_atom": 11.3, "density_g_per_cm3": 7.37, "formation_energy_eV_per_atom": -0.46, "band_gap_eV": 0.0, "magnetic_order": "none"}, "structure": {"cell": {"a": 6.724, "c": 12.406}, "sites": [["Ni", "1a", 0, 0, 0], ["Ni", "2c", 0, 0, 0.4031], ["Ni", "2d", "1/3", "2/3", 0.067], ["Ni", "2d", "1/3", "2/3", 0.5736], ["Ni", "6g", 0.0342, 0.3572, 0.1948], ["Ni", "6g", 0.037, 0.7022, 0.6982], ["Ni", "6g", 0.0636, 0.692, 0.904], ["Ni", "6g", 0.0817, 0.4147, 0.405], ["Si", "2c", 0, 0, 0.208], ["Si", "2d", "1/3", "2/3", 0.273], ["Si", "2d", "1/3", "2/3", 0.7751], ["Si", "3e", 0.3512, 0, 0], ["Si", "3f", 0.6815, 0, 0.5]], "relaxed_in": "RPBE", "starting_structure": "a measured one from the Crystallography Open Database", "before_relaxation": {"space_group": "P321", "cell": {"a": 6.671, "c": 12.288}, "sites": [["Ni", "1a", 0, 0, 0], ["Ni", "2c", 0, 0, 0.4049], ["Ni", "2d", "1/3", "2/3", 0.0667], ["Ni", "2d", "1/3", "2/3", 0.5717], ["Ni", "6g", 0.034, 0.358, 0.1935], ["Ni", "6g", 0.038, 0.702, 0.6983], ["Ni", "6g", 0.064, 0.691, 0.9046], ["Ni", "6g", 0.079, 0.413, 0.4036], ["Si", "2c", 0, 0, 0.213], ["Si", "2d", "1/3", "2/3", 0.274], ["Si", "2d", "1/3", "2/3", 0.775], ["Si", "3e", 0.349, 0, 0], ["Si", "3f", 0.682, 0, 0.5]]}}, "measured": ["Measured at an unlisted temperature: a = 6.671 Å and c = 12.288 Å (Frank and Schubert, Acta Crystallographica B 27, 916, 1971; COD 2106046). The relaxed volume is 2.6% larger. In the measured cell, the relaxed fractional coordinates put every atom within 0.07 Å of its measured place."], "notes_on_the_results": {"notes": ["Relaxed Ni₃₁Si₁₂: space group P321, 43 atoms in the primitive cell, 11.30 Å³ per atom, 7.37 g/cm³", "Neighbours: Ni1 has 5 Si (3 at 2.36 and 2 at 2.58 Å) and 6 Ni at 2.60 Å. Ni2 has 7 Ni (1 at 2.40, 3 at 2.48 and 3 at 2.56 Å) and 4 Si (1 at 2.42 and 3 at 2.46 Å). Ni3 has 4 Si (3 at 2.34 and 1 at 2.56 Å) and 9 Ni (3 at 2.58, 3 at 2.59 and 3 at 2.78 Å). Ni4 has 4 Si (3 at 2.47 and 1 at 2.50 Å) and 9 Ni (3 at 2.57, 3 at 2.63 and 3 at 2.69 Å). Ni5 has 4 Si at 2.27 to 2.43 Å and 8 Ni at 2.48 to 2.74 Å [anticuboctahedron]. Ni6 has 4 Si at 2.33 to 2.51 Å and 9 Ni at 2.48 to 2.85 Å. Ni7 has 4 Si at 2.33 to 2.70 Å and 8 Ni at 2.48 to 2.78 Å. Ni8 has 3 Si (1 at 2.32, 1 at 2.35 and 1 at 2.43 Å) and 10 Ni at 2.54 to 2.93 Å. Si1 has 11 Ni at 2.30 to 2.70 Å. Si2 has 10 Ni at 2.27 to 2.56 Å. Si3 and Si5 have 10 Ni at 2.32 to 2.50 Å. Si4 has 9 Ni at 2.33 to 2.43 Å. The shortest Si–Si distance is 3.50 Å.", "Formation energy: −0.460 eV per atom, from ferromagnetic fcc Ni (space group Fm-3m) and Si (space group Fd-3m).", "Magnetism: no moments. No lower state came from starting with parallel or opposed spins.", "Band gap (RPBE): none, so it is a metal. The density of states at the Fermi level, averaged over about 0.1 eV, is 0.64 per eV per atom."]}, "run_times": {"this_calculation": ["The learned potential PET-OMat, first guess at the structure, which DFT may not use (43 atoms): 7 s on 4 vCPUs (AMD EPYC).", "RPBE single point, 3 runs (43 atoms): from 30 s (72 k-points, light settings) to 90 s (36 k-points, spin-polarised) on 4 vCPUs (Intel Xeon), summing to 2.5 min.", "RPBE single point, 14 runs: from 27 s to 2.3 min (both of those: 43 atoms, 81 k-points, spin-polarised, light settings) on 16 vCPUs, summing to 17 min.", "RPBE relaxation (43 atoms, 108 k-points, 6 steps): 3.2 min on 16 vCPUs (Intel Xeon).", "RPBE single point with band energies (43 atoms, 144 k-points, bands at 69 k-points): 1.9 min on 16 vCPUs (AMD EPYC).", "Together these used 6.0 vCPU-hours."]}}